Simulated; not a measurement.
{"fragment": "AlH(CH3)", "formula": "AlCH4", "covered_by": "tmm*, 2 in the cell, or 1.9 a nm²", "abbreviations": {"tmm": "trimethylenemethane, C4H6"}, "face": "RuAl(100)", "about": "Part of a network of reactions for the thermal atomic layer deposition of RuAl on itself. The slab was cut from the crystal at rev-vdW-DF2's lattice (a = 2.993 Å), and is 8.8 Å thick, with its lowest 57% of atoms held and Al outermost. In rev-vdW-DF2 it had the lowest surface energy of 8 endings of 5 low-index faces that aren't polar, each in its smallest cell, at chemical potentials midway between those of the film's equilibria with its two neighbouring solids. In rev-vdW-DF2's tests of this slab with Cl, CO and an adatom, a finer k-mesh than the energies' moved an energy of adsorption by up to 0.02 eV (0.9%), a wider cell (where the site was the same) by 0.02 eV (0.9%), and more held layers by 0.02 eV (1.2%), where the percentages are of those energies' mean size.", "method": "Plane-wave PAW DFT in our DFT code. rev-vdW-DF2 made the structures and vibrations, from starts that learned potentials proposed, and r²SCAN+rVV10, optB88-vdW and RPBE are single points on those structures. optB88-vdW is close kin to rev-vdW-DF2, so their agreement shows little. RPBE has no dispersion, so it binds large fragments too weakly, to the slab and to each other. A star marks what is adsorbed. Energies are electronic, with no zero-point energy unless they say so. PET-MAD ran with D3 dispersion. The slab is Al48Ru36, with its lowest 48 atoms held, in a cell of 1.07 nm² by 25 Å, with a dipole correction. Its k-mesh is 2×2 shifted for structures and 3×3 for energies, which are extrapolated from a Gaussian smearing of 0.2 eV. Each energy had a search for lower electronic states. rev-vdW-DF2's also tested for a magnet, and the other methods have spin only where it found one. In a bond or a structure the slab's atoms are marked (s) and the layer's (l), and z is from the slab's highest atom under the layer alone. Atoms count as bonded within 1.22 times the sum of their covalent radii plus 0.1 Å, and hollows of different stacking aren't told apart. Wavenumbers are with the slab held still, so by the reduced mass the stretch of a bond to one of its atoms is too low, by up to about half where that atom is much the lighter. The layer is held still too, so the stretch of a heavy atom's bond to one of its light atoms can be several times too low. The layer's copies are spectators, and whatever the equation names is added to them. Every structure has that same count, which stay whole on the slab but are arranged anew, and its energy is taken against the layer alone, as its own search arranged it, which needn't be the lowest way. What is added can squeeze the spectators into the rest of a small cell, which can cost more than on a wide face at this coverage. Only a metal atom that is added, bare or in a complex, may bond to spectators, and not if one of its ligands is their like. Any other bond to one counts as another species, and so as another step. Whether such a layer would form, or last at a process's temperature, isn't tested here.", "the_layer_alone_in_rev-vdW-DF2": {"copies_by_their_bonds": {"C to 1 Al (×3)": 2}}, "known_errors": ["Against 9 binding energies of H, O and small molecules on Ru, Rh and Ir, derived from measurements, the mean absolute error was 0.33 eV (29% of the mean size) in rev-vdW-DF2, 0.49 (43%) in r²SCAN+rVV10, 0.33 (29%) in optB88-vdW and 0.29 (25%) in RPBE. In rev-vdW-DF2, all of them were too strong. RPBE's error is mostly that of NH₃ and two alkanes, which it binds too weakly or not at all. In rev-vdW-DF2, 7 differences between them of over 0.2 eV (0.61 on average) were 25% off, and 100% had the right sign. So rev-vdW-DF2 missed our pass mark (0.2 eV and 25%, with differences under 50% off and 85% right in sign). Trends between faces are barely tested. No measured case had a halogen, a precursor or a large ligand, or was on Mo or a compound.", "In all 26 whole reactions that were checked against tabulated enthalpies (of metal halides, carbonyls and RuO₄), all four methods put the way from the gaseous precursor to the film too far uphill, by a mean 1.6 to 1.9 eV a molecule (47% to 57% of the mean size). Their spread doesn't show this error, and how it's shared among the steps is unknown.", "That check is of clean faces. Among spectators only two values were checked, water's binding among O on Ru and CO's barrier to burning among O on Rh (with 0.44 of a layer, against the measured 0.5), and the mean absolute error was 0.18 eV (20% of the mean size) in rev-vdW-DF2, 0.33 (37%) in r²SCAN+rVV10, 0.18 (21%) in optB88-vdW and 0.27 (30%) in RPBE. These are too few for a pass.", "A lower arrangement may exist. A fragment that is no step's reactant has seldom had such a start.", "Of 161 random states and tops on covered faces, a search twice as long from another seed found one lower by over 0.1 eV for 29 (18%), by 1.12 eV at most, and only a higher one for 25. It found one for 1 of the 2 that had none.", "In 14 random cases with no spin in the narrower cells, VASP's r²SCAN+rVV10 gave the saddles' heights over their two ends within 0.008 eV of this program's on average (1.0% of their mean size), and 0.04 eV at worst."], "search": "The learned potential PET-MAD relaxed 68 starts, and then 32 changes to the lowest. Some were set aside, as it broke up (3 starts). Another learned potential relaxed the lowest again. DFT relaxed 5 of the proposed structures.", "reaction": "Al(solid) + CH4(g) → AlH(CH3)*", "its_energy_eV": {"covered": {"rev-vdW-DF2": 0.14, "r²SCAN+rVV10": 0.01, "optB88-vdW": 0.03, "RPBE": 0.76, "range": "0.75 eV, 319% of their mean size (0.13 eV without RPBE)", "signs": "too near zero to tell"}, "clean": {"rev-vdW-DF2": 0.2, "r²SCAN+rVV10": 0.22, "optB88-vdW": 0.05, "RPBE": 0.54}}, "rise_from_the_clean_face_eV": {"rev-vdW-DF2": -0.06, "r²SCAN+rVV10": -0.21, "optB88-vdW": -0.02, "RPBE": 0.22, "range": "0.43 eV, 337% of their mean size (0.19 eV without RPBE)", "signs": "differ, but only by RPBE's"}, "in_rev-vdW-DF2": {"bonded": "Al to 4 Al and 1 Ru; H to 1 Al; Al to a spectator's C", "bonded_on_the_clean_face": "Al to 4 Al and 1 Ru; H to 1 Al", "bonds_to_the_slab_Å": {"Al1–Al(s)": [2.56, 2.64, 2.86, 2.99], "Al1–Ru(s)": [2.59], "H6–Al(s)": [1.75]}, "own_bonds_Å": {"Al1–C2": 1.98, "C2–H3": 1.1, "C2–H4": 1.1, "C2–H5": 1.1, "Al1–H6": 1.75}, "bader_charge_e": 0.41, "bader_charges_e": {"Al1": 1.98, "C2": -0.7, "H3": -0.01, "H4": -0.02, "H5": 0.0, "H6": -0.85}, "work_function_eV": {"the_layer_alone": 3.76, "with_it": 3.66}, "wavenumbers_cm-1": "101 116 150 210 235 255 608 619 642 684 1179 1282 1317 1394 1398 2920 2985 2997", "to_the_nearest_spectators_Å": ["Al1–C(l) 2.28", "H3–H(l) 2.19"], "structure_Å": "Al1 0.00 0.00 1.34; C2 -0.83 -0.80 2.96; H3 -0.27 -1.67 3.33; H4 -1.87 -1.13 2.79; H5 -0.85 -0.05 3.77; H6 -0.33 1.71 1.55; Ru(s) -0.04 -0.22 -1.23; Al(s) -0.44 2.03 -0.17; Al(s) 2.16 0.17 -0.17; Al(s) -2.25 -0.70 -0.28; Al(s) 0.42 -2.43 -0.35; C(l) 2.13 0.13 2.14; H(l) -0.66 -3.59 2.34"}, "run_times": ["a search for a fragment's layers with the learned potential PET-MAD (144 atoms): 2,945 s on 16 vCPUs (AMD EPYC).", "anneals by molecular dynamics, and relaxations with a learned potential, and not DFT (104 atoms): 141 s on one shared H100.", "relaxations with a learned potential, and not DFT, 2 runs (104 to 110 atoms): 1 to 2 s each on one shared H100.", "rev-vdW-DF2 relaxation of a slab in our DFT code, 10 runs (104 to 110 atoms): 61 to 786 s each on 16 vCPUs (AMD EPYC, Intel Xeon).", "rev-vdW-DF2 single point on a slab in our DFT code, with a search for lower electronic states, 4 runs (104 to 110 atoms): 25 to 391 s each on 16 vCPUs (AMD EPYC).", "a search for a fragment's poses with the learned potential PET-MAD (90 atoms): 151 s on 16 vCPUs (AMD EPYC).", "a search for a fragment's poses among spectators with the learned potential PET-MAD (110 atoms): 352 s on 16 vCPUs (AMD EPYC).", "r²SCAN+rVV10 single point on a slab in our DFT code, with a search for lower electronic states, 2 runs (104 to 110 atoms): 147 to 363 s each on 16 vCPUs (AMD EPYC, Intel Xeon).", "optB88-vdW single point on a slab in our DFT code, with a search for lower electronic states, 2 runs (104 to 110 atoms): 61 to 67 s each on 16 vCPUs (AMD EPYC, Intel Xeon).", "RPBE single point on a slab in our DFT code, with a search for lower electronic states, 2 runs (104 to 110 atoms): 32 to 77 s each on 16 vCPUs (AMD EPYC, Intel Xeon).", "rev-vdW-DF2 force constants of an adsorbate by finite differences in our DFT code (110 atoms): 441 s on 16 vCPUs (AMD EPYC)."]}